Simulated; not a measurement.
{"formula": "PbHfO3", "space_group": "Pm-3m", "property": "refractive index and optical absorption", "method": {"name": "r²SCAN by independent particles, moved to HSE06's gap, without excitons, local fields, phonons or spin–orbit coupling", "program": "dft", "known_error": "In our tests on 54 crystals with direct gaps over 1.2 eV, it missed the refractive index measured below the gap by 3% on average, while Abbe numbers were about a quarter too high, and absorption near the edge was often only half the measured."}, "notes": ["The onsets share the error of HSE06's gap. In our tests on 56 compounds of Tl, Pb or Bi, HSE06 without spin–orbit coupling missed the measured gap by 0.5 eV on average, and was usually too wide.", "The remaining notes are on the crystal's structure and ground state.", "A real form can lie above another if it is made at high pressure or temperature. DFT can also misrank two forms, as r²SCAN puts rutile above anatase, and hcp Co above bcc.", "The gap in r²SCAN is typically 20 to 30% too narrow, by our tests.", "With spin–orbit coupling a gap in r²SCAN is usually too narrow, so it needn't be nearer the real one than the gap without."], "caution": "Some of these results are doubtful; see the notes after them.", "structure": {"cell": {"a": 4.132}, "sites": [["Pb", "1a", 0, 0, 0], ["Hf", "1b", 0.5, 0.5, 0.5], ["O", "3c", 0, 0.5, 0.5]], "relaxed_in": "r²SCAN", "starting_structure": "a calculated one from the Materials Project"}, "values": {"refractive_index_at_long_wavelengths": 2.38, "electronic_permittivity": 5.66, "refractive_index_at_589_nm": 2.48, "abbe_number": 19, "onset_of_direct_absorption_at_1_per_μm_eV": 3.52, "onset_above_band_gap_eV": 0.01, "onset_of_direct_absorption_at_10_per_μm_eV": 4.1, "direct_absorption_at_589_nm_per_μm": 0, "efficiency_of_an_ideal_solar_cell_0.5_μm_thick_by_direct_absorption_percent": 1.2}, "ground_state": {"method": "r²SCAN", "program": "dft", "energy_above_hull_meV_per_atom": 61, "magnetic_order": "none"}, "notes_on_the_results": {"notes": ["Every transition is moved up by 0.59 eV, which makes the least direct gap 3.50 eV, as in HSE06. That is also its band gap.", "The transition across r²SCAN's least direct gap, at X, is allowed: its Kane energy 2|p|²/m is 3.46 eV, as a mean over polarisations.", "Up to 11 eV, the mean ε₂, smoothed by 0.1 eV, has peaks of 9.7 at 5.3 eV and 10 at 7.3 eV.", "Spin–orbit coupling, which is left out, narrows the least direct gap by 0.38 eV, and may move the onsets by as much. A solar cell's efficiency could be far from this one.", "The remaining notes are on the crystal's structure and ground state.", "Another structure of this formula, one from the Materials Project in space group Pbam, lies 42 meV per atom below the crystal."]}, "run_times": {"this_property": ["HSE06 single point (5 atoms, 128 k-points): 10 s on 16 vCPUs (Intel Xeon).", "r²SCAN single point with independent-particle optics (5 atoms, 256 k-points, 50 bands, k·p interpolation between the k-points): 16 s on 4 vCPUs (AMD EPYC).", "r²SCAN single point with independent-particle optics (5 atoms, 256 k-points, 1 k-point for the optics, 14 empty bands): 6 s on 4 vCPUs (AMD EPYC).", "Together these used 4.1 vCPU-minutes."]}}